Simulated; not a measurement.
{"formula": "Y5RhPd2", "space_group": "Pbam", "property": "relaxed structure and formation energy", "method": {"name": "r²SCAN", "program": "dft", "known_error": "On alloys and other crystals with few anions or none in our tests, it missed measured formation enthalpies by 0.05 eV per atom and volumes by 1.5% on average. Its competing phases and elements may have used any of our builds. Put on one zero, their energies agreed within 0.13 meV per atom in nine of ten, but about one magnetic run in fifty ended in another state."}, "notes": ["A learned potential took the relaxation's first steps, and DFT finished it. No distortion of lower symmetry was looked for, except any that an order of spins or orbitals brings, so the crystal may be unstable against one.", "The hull is built from a list of measured and predicted phases of these elements, in the same method. Most of those were relaxed by a learned potential and then loosely by DFT, which in a few left the potential's cell as it was.", "In our tests the cohesive energies of 22 transition metals missed by 0.4 eV per atom on average, and a compound carries its elements' errors in proportion.", "The states at the Fermi level are averaged over about 0.1 eV.", "A label such as Y1 counts that element's sites, in the structure's order.", "The formation energy is relative to hcp Y (ferromagnetic in r²SCAN, unlike the real metal; the moments lower that metal by about 40 meV per Y atom), fcc Rh and fcc Pd (ferromagnetic in r²SCAN, unlike the real metal; the moments lower that metal by about 10 meV per Pd atom).", "Our list of phases has no other structure of this formula, so none was compared."], "values": {"formation_energy_eV_per_atom": -0.686, "energy_above_hull_meV_per_atom": 35, "cohesive_energy_eV_per_atom": 4.97, "band_gap_eV": 0.0, "states_at_fermi_level_per_eV_per_atom": 0.76, "unenhanced_sommerfeld_coefficient_mJ_per_K2_per_mol_of_atoms": 1.8, "density_g_per_cm3": 6.33, "volume_Å3_per_atom": 24.92, "magnetic_order": "none", "dimensions_of_bonding": 3, "is_polar": false, "nearest_neighbours_Å": {"Y–Rh": 2.71, "Y–Pd": 2.97}, "neighbours": {"Y1": "4 Pd at 2.97 Å and 6 Y (4 at 3.47 and 2 at 3.58 Å)", "Y2": "1 Rh at 2.71 Å, 4 Pd (2 at 3.09 and 2 at 3.15 Å) and 5 Y (2 at 3.53, 1 at 3.58 and 2 at 3.66 Å)", "Y3": "2 Rh at 2.75 Å (101° apart), 3 Pd (1 at 3.05, 1 at 3.07 and 1 at 3.78 Å) and 7 Y at 3.47 to 3.66 Å", "Rh": "6 Y (2 at 2.71 and 4 at 2.75 Å) [octahedron, angles 79 to 101°]", "Pd": "9 Y (8 at 2.97 to 3.15 and 1 at 3.78 Å)"}, "lowest_mixture_of_other_formulas": [{"formula": "YPd", "space_group": "Cmcm", "share_of_atoms": 0.5, "formation_energy_eV_per_atom": -0.921, "structure_is_from": "the Materials Project"}, {"formula": "Y3Rh", "space_group": "Pnma", "share_of_atoms": 0.5, "formation_energy_eV_per_atom": -0.52, "structure_is_from": "the Materials Project"}], "energy_above_that_mixture_meV_per_atom": 35}, "structure": {"cell": {"a": 7.865, "b": 11.943, "c": 4.244}, "sites": [["Y", "2a", 0, 0, 0], ["Y", "4g", 0.1611, 0.2996, 0], ["Y", "4h", 0.1776, 0.5885, 0.5], ["Rh", "2c", 0, 0.5, 0], ["Pd", "4h", 0.0466, 0.8289, 0.5]], "relaxed_in": "r²SCAN", "before_relaxation": {"source": "a calculated one from the Alexandria database", "space_group": "Pbam", "cell": {"a": 7.746, "b": 11.977, "c": 4.335}, "sites": [["Y", "2a", 0, 0, 0], ["Y", "4g", 0.1589, 0.2965, 0], ["Y", "4h", 0.1785, 0.588, 0.5], ["Rh", "2c", 0, 0.5, 0], ["Pd", "4h", 0.0502, 0.8298, 0.5]]}}, "notes_on_the_results": {"notes": ["No lower state came from starting with parallel or opposed spins."]}, "run_times": {"relaxation_and_ground_state": ["The learned potential PET-MAD, first guess at the structure, which DFT may not use (16 atoms): 10 s on 4 vCPUs (Intel Xeon).", "r²SCAN single point, 2 runs (16 atoms): 14 s (108 k-points, light settings) and 75 s (30 k-points, spin-polarised) on 4 vCPUs.", "r²SCAN single point, 11 runs (16 atoms): from 9 s to 44 s (both of those: 108 k-points, spin-polarised, light settings) on 16 vCPUs, summing to 3.5 min.", "r²SCAN relaxation, 2 runs (16 atoms): 15 s (120 k-points, 6 steps) and 60 s (96 k-points, 12 steps) on 16 vCPUs.", "r²SCAN single point with band energies (16 atoms, 112 k-points, bands at 126 k-points): 18 s on 16 vCPUs (AMD EPYC).", "Together these used 88 vCPU-minutes."]}}